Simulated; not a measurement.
{"material": "amorphous Si₆₃B₂₅Zn₁₂ oxide", "nominal_atomic_percent": {"B": 9.07, "O": 63.7, "Si": 22.87, "Zn": 4.36}, "how_its_cells_were_made": "The learned potential PET-MAD-S 1.6 cooled 6 melts of about 100 atoms (starting temperature 4300 to 4500 K) at 120 K/ps, with its pressure corrected to DFT's, to 45% of their starting temperature, and then to 300 K in a few ps. VASP, in r²SCAN+rVV10 without spin, then relaxed each glass's atoms and volume at 0 K. Springs kept the hot anions from pairing. So fast a quench leaves more disorder than a real glass has, and the composition may really crystallise or unmix.", "cell": "Number 4 of 6. One cell's values scatter about the glass's.", "atoms_in_the_cell": {"B": 8, "O": 63, "Si": 23, "Zn": 5}, "structure": {"method": "A learned potential's quench, last relaxed in r²SCAN+rVV10 by our DFT code.", "cubic_cell_side_angstrom": 11.583, "positions_angstrom": {"B": [[7.15, 8.91, 9.56], [1.21, 1.54, 4.5], [2.6, 7.81, 5.12], [2.41, 1.14, 6.51], [10.43, 0.57, 4.46], [8.25, 10.75, 1.82], [1.84, 2.32, 8.79], [4.15, 10.46, 10.37]], "O": [[3.59, 7.98, 8.5], [6.15, 11.44, 7.17], [5.32, 10.62, 2.32], [6.24, 8.87, 4.27], [2.3, 1.5, 7.85], [6.21, 8.1, 8.99], [9.31, 7.51, 0.97], [1.84, 9.78, 8.16], [1.77, 1.27, 3.29], [0.29, 7.02, 0.7], [9.22, 1.18, 4.68], [11.37, 1.63, 1.51], [3.76, 8.22, 4.5], [3.08, 9.64, 10.54], [3.98, 1.11, 6.17], [9.58, 10.61, 1.57], [11.3, 5.46, 6.59], [6.29, 1.14, 9.42], [7.78, 10.6, 3.11], [0.93, 3.34, 8.55], [1.81, 11.47, 6.15], [7.37, 3.2, 8.17], [5.68, 11.39, 4.7], [10.04, 3.07, 6.51], [11.01, 8.63, 2.67], [5.87, 4.52, 6.5], [2.29, 1.02, 0.8], [7.7, 3.14, 5.41], [4.57, 10.76, 9.1], [0.63, 10.81, 1.95], [5.51, 6.29, 4.23], [3.29, 4.56, 6.72], [3.97, 10.12, 6.45], [8.11, 4.99, 2.63], [4.53, 3.81, 3.85], [1.35, 7.81, 9.93], [2.31, 6.47, 5.13], [11.49, 1.36, 4.78], [4.88, 10.93, 11.41], [5.73, 1.47, 1.13], [7.17, 10.26, 9.3], [2.0, 2.15, 5.47], [8.18, 5.82, 10.86], [10.98, 2.97, 10.74], [3.91, 3.12, 0.25], [10.57, 10.88, 4.01], [4.94, 5.86, 8.48], [0.58, 5.33, 10.24], [8.07, 8.46, 10.43], [10.3, 4.03, 1.43], [8.56, 5.15, 6.84], [4.8, 3.25, 8.56], [10.36, 7.25, 10.15], [6.33, 3.26, 10.73], [1.82, 8.74, 5.76], [10.16, 4.43, 8.75], [1.37, 3.47, 0.72], [9.93, 3.7, 4.0], [2.27, 2.14, 10.08], [6.01, 4.13, 1.48], [10.54, 6.11, 2.88], [7.4, 11.07, 0.8], [5.38, 7.62, 6.52]], "Si": [[6.26, 10.34, 3.61], [2.48, 2.46, 0.05], [8.94, 7.21, 10.97], [7.38, 4.03, 6.76], [10.69, 7.31, 1.8], [1.12, 0.75, 1.88], [10.82, 10.22, 2.55], [4.64, 4.55, 7.59], [4.94, 11.37, 6.12], [5.82, 11.44, 1.0], [10.09, 4.6, 7.15], [11.37, 3.05, 0.73], [11.45, 4.02, 9.59], [0.26, 6.87, 10.65], [5.48, 2.96, 0.53], [5.06, 7.43, 8.1], [6.07, 11.29, 8.77], [9.27, 2.75, 5.13], [2.33, 10.02, 6.63], [2.44, 8.79, 9.29], [9.69, 4.73, 2.78], [6.21, 2.73, 9.21], [5.27, 7.73, 4.88]], "Zn": [[3.95, 2.5, 4.89], [6.26, 4.65, 3.38], [7.51, 5.02, 0.73], [1.51, 5.27, 6.53], [3.79, 5.34, 4.66]]}}, "density": {"method": "The volume that VASP's r²SCAN+rVV10 gave after the learned potential's quench.", "known_error": "It was 4% from the measured density (root mean square) in 45 oxide glasses and dense films.", "caution": "Some of these results are doubtful; see the notes after them.", "g_per_cm3": 2.21, "notes_on_the_results": {"caution": ["In this cell, 11% of the volume lies over 2.2 Å from any atom, where another cell of this glass has 2%. Such holes can put the density, the conductivity and the dielectric constants far under a dense film's."]}}, "thermal_conductivity": {"method": "Calculated by the harmonic theory of Allen and Feldman, in r²SCAN+rVV10 without spin, by our plane-wave PAW DFT code. That relaxed the cell's atoms again at its volume, to 0.003 eV/Å, and found its force constants by perturbation theory, at 500 eV and Γ. They were interpolated to 4×4×4 wavevectors, with the long-ranged forces of the Born charges. A mode's diffusivity sums its couplings to the others by the heat flux, and we gave that sum's delta function a Gaussian's standard deviation of 1.6 meV, which is four spacings of the lower half of the modes. The modes have Bose–Einstein statistics, and the structure is frozen at every temperature. Anharmonicity, the long free paths of sound waves, any electrons' heat and a film's interfaces are left out.", "known_error": "It usually reads low, and it failed its check on films. For about 55 bulk oxide glasses at room temperature, it gave a median 0.8 of the measured value, and 0.65 to 1.1 for eight in ten. About a quarter of those were measured as diffusivities, which we multiplied by our own heat capacities. For 19 oxide and nitride films the median was 0.8 too, but that range was 0.5 to 1.6, and it predicted the changes between one laboratory's films no better than assuming none. In–Zn and In–Ga–Zn oxides read 0.45 to 0.75, and no oxide of Hf or Zr could be checked. Other temperatures are nearly unchecked, and the cold values can be much lower still, as Si₃N₄'s was at 100 K.", "at_300_k_w_per_m_k": 0.685, "along_x_y_and_z_at_300_k_w_per_m_k": [0.624, 0.703, 0.728], "by_temperature_w_per_m_k": {"100 K": 0.363, "150 K": 0.486, "200 K": 0.572, "250 K": 0.636, "300 K": 0.685, "400 K": 0.754, "500 K": 0.798, "600 K": 0.828}}, "dielectric_response": {"method": "Perturbation theory in r²SCAN+rVV10 by our DFT code, on a shifted 2×2×2 mesh, with the ions' part from the harmonic modes at Γ. One soft mode can dominate that part in a cell.", "known_error": "These weren't themselves checked against measurements. In 356 oxide cells both constants were a median 2% above those of a method in VASP, whose static constant erred by about 25% against measured oxides. That one was 1.6 to 1.8 times too high for five of nine films with much La or Zr, and only 0.4 to 0.6 of the four highest measured constants, those of Nb₂O₅, SrTa₂O₆, LaLuO₃ and a bismuth borate.", "electronic_dielectric_constant": 2.12, "static_dielectric_constant": 3.86, "mean_born_charges_e": {"B": 2.25, "O": -1.58, "Si": 3.15, "Zn": 1.82}}, "run_times": ["r²SCAN+rVV10 relaxation, perturbation theory with a field and Allen–Feldman sums in our DFT code (99 atoms): 763 s on 16 vCPUs (AMD EPYC)."]}